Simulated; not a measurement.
{"guest": "Ti", "face": "MnP-type RhSi(011)", "about": "Ti in place of Si, from the face inwards. That bears on whether it gathers at the face of a growing film of RhSi, or is buried in it. The face was cut from the crystal with a = 5.57, b = 3.11, c = 6.39 Å, with Si outermost.", "method": "Plane-wave PAW DFT in VASP 6.6.1, with its usual datasets at 450 eV. rev-vdW-DF2 made the structures, from the proposals of the learned potential PET-MAD. RPBE, BEEF-vdW and r²SCAN+rVV10 are single points on those, with all lengths scaled to each one's own lattice. The face is an ideal one, in a small cell with no other defect, and energies are electronic unless they say otherwise. The slab is Rh32Si32, 9.8 Å thick with its lowest 20 atoms held, in a cell of 0.79 nm² by 23.6 Å. Its k-mesh is 3×3 for structures and 4×4 shifted for energies, which are extrapolated from a Gaussian smearing of 0.2 eV, and have a dipole correction. The slab's runs have no spin, and each state was tested for a magnet from one start in rev-vdW-DF2. Against rev-vdW-DF2's, lengths are +0.8% in RPBE, +0.5% in BEEF-vdW, -0.5% in r²SCAN+rVV10. The guest is counted from solid Ti, and the atom that it replaces from solid Si, which needn't be in equilibrium with this compound.", "search": "One Si atom was replaced in each of 4 of its planes. At each site, PET-MAD relaxed 32 starts up to 1.5 Å off the site, and DFT the lowest one or two that stayed within 2.4 Å of it and left the other atoms on theirs. Any structure in which whole planes of the film had slid was set aside, even if lower, since these values are for the unfaulted film. The guest may be lower between the atoms, on top of the face, or where a neighbour has filled the site, none of which is sought here, and nor is any barrier.", "known_errors": ["Our check against measurements, mostly quoted ones, had only lone atoms in pure metals, with no halogen and only two on a lattice site. It added the interstitials' zero-point energies. For the deepest H's energy against the enthalpy of solution in the bulk, in 14 cases (H), rev-vdW-DF2 was off by a mean 0.11 eV (24% of their mean size), and by 21% in the changes between them, which met our mark. The first figure is 42% in RPBE, 52% in BEEF-vdW and 23% in r²SCAN+rVV10. For the face's state against the deepest, beside the enthalpy of segregation, in 15 cases (C, S, Si and H), rev-vdW-DF2 was off by a mean 0.29 eV (23% of their mean size), and by 56% in the changes between them, which missed our mark. The first figure is 25% in RPBE, 25% in BEEF-vdW and 30% in r²SCAN+rVV10. Those on a lattice site were off by 0.70 eV (50%) and 0.75 eV (79%), against measurements that we had marked beforehand as weak.", "In random samples, the differences between a case's states and tops moved by a mean 0.01 eV (1% of their mean size) and at most 0.10 eV, in 174 cases, with two more k-points each way in rev-vdW-DF2. Lone atoms' formation energies then moved by a mean 0.01 eV (1% of their mean size) and at most 0.14 eV, in 171 cases. The Bader charges' grid wasn't tested.", "Our DFT code, a second code with its own datasets, differed on the energies between states and tops by a mean 0.02 eV (1% of their mean size) and at most 0.14 eV, in 122 cases, and in r²SCAN+rVV10 by a mean 0.02 eV (1% of their mean size) and at most 0.15 eV, in 122 cases. It didn't repeat the formation energies.", "On lattice sites, a larger slab moved those differences in rev-vdW-DF2 by a mean 0.11 eV (13% of their mean size) and at most 0.53 eV, in 18 cases, and the formation energies by a mean 0.09 eV (5% of their mean size) and at most 0.59 eV, in 20 cases.", "Between the atoms, a larger slab moved those differences in rev-vdW-DF2 by a mean 0.08 eV (4% of their mean size) and at most 0.37 eV, in 9 cases, and the formation energies by a mean 0.05 eV (4% of their mean size) and at most 0.20 eV, in 9 cases.", "With three times the starts, on the same potential, 1 of 119 states and 1 of 15 tops were new or over 0.05 eV lower."], "sites": [{"site_under_the_outermost_atoms_Å": 0.0, "the_guest_lies": "in the site", "formation_energy_eV": {"rev-vdW-DF2": 0.69, "RPBE": 0.76, "BEEF-vdW": 0.7, "r²SCAN+rVV10": 0.68, "range": "0.08 eV, 11% of their mean size", "signs": "agree"}, "energy_over_that_at_4.2_Å_eV": {"rev-vdW-DF2": -0.37, "RPBE": -0.33, "BEEF-vdW": -0.37, "r²SCAN+rVV10": -0.45, "range": "0.12 eV, 32% of their mean size", "signs": "agree"}, "in_rev-vdW-DF2": {"move_off_the_site_Å": 0.41, "height_over_the_clean_face's_outermost_atoms_Å": 0.4, "nearest_neighbours_Å": {"Rh": [2.49, 2.51, 2.53, 2.54], "Si": [2.73]}, "bader_charge_e": 1.21, "largest_move_of_a_film_atom_Å": 0.15, "it_and_its_neighbours_Å": "Ti 0.00 0.00 0.40; Rh -2.24 0.46 -0.57; Rh 2.23 0.52 -0.62; Rh 1.01 -1.96 -0.84; Rh -0.11 2.24 -0.79; Si -1.30 -1.62 -1.37"}}, {"site_under_the_outermost_atoms_Å": 1.4, "the_guest_lies": "in the site", "formation_energy_eV": {"rev-vdW-DF2": 0.97, "RPBE": 1.04, "BEEF-vdW": 1.04, "r²SCAN+rVV10": 1.09, "range": "0.12 eV, 12% of their mean size", "signs": "agree"}, "energy_over_that_at_4.2_Å_eV": {"rev-vdW-DF2": -0.08, "RPBE": -0.05, "BEEF-vdW": -0.04, "r²SCAN+rVV10": -0.04, "range": "0.04 eV, of values near zero", "signs": "agree"}, "in_rev-vdW-DF2": {"move_off_the_site_Å": 0.41, "height_over_the_clean_face's_outermost_atoms_Å": -1.52, "nearest_neighbours_Å": {"Rh": [2.45, 2.48, 2.52, 2.56, 2.57, 2.58], "Si": [2.68, 2.93]}, "bader_charge_e": 1.34, "largest_move_of_a_film_atom_Å": 0.42, "it_and_its_neighbours_Å": "Ti 0.00 0.00 -1.52; Rh 0.81 0.75 -3.71; Rh 2.21 -0.28 -0.42; Rh 0.01 -2.17 -0.25; Rh -2.43 -0.39 -0.79; Rh -1.10 2.11 -0.55; Rh -1.36 -1.13 -3.40; Si 1.14 1.76 0.15; Si -0.11 2.74 -2.56"}}, {"site_under_the_outermost_atoms_Å": 2.6, "the_guest_lies": "in the site", "formation_energy_eV": {"rev-vdW-DF2": 0.31, "RPBE": 0.32, "BEEF-vdW": 0.33, "r²SCAN+rVV10": 0.31, "range": "0.02 eV, 6% of their mean size", "signs": "agree"}, "energy_over_that_at_4.2_Å_eV": {"rev-vdW-DF2": -0.75, "RPBE": -0.76, "BEEF-vdW": -0.75, "r²SCAN+rVV10": -0.82, "range": "0.07 eV, 9% of their mean size", "signs": "agree"}, "in_rev-vdW-DF2": {"move_off_the_site_Å": 0.27, "height_over_the_clean_face's_outermost_atoms_Å": -2.3, "nearest_neighbours_Å": {"Rh": [2.36, 2.5, 2.54, 2.6, 2.6, 2.63], "Si": [2.81, 2.87]}, "bader_charge_e": 1.38, "largest_move_of_a_film_atom_Å": 0.37, "it_and_its_neighbours_Å": "Ti 0.00 0.00 -2.30; Rh 0.41 1.00 -0.20; Rh -0.93 2.05 -3.39; Rh -0.86 -1.54 -0.47; Rh 0.15 -2.41 -3.25; Rh 2.26 -0.55 -3.47; Rh -2.22 -0.51 -3.62; Si 1.33 1.55 -4.23; Si 2.63 0.58 -1.31"}}, {"site_under_the_outermost_atoms_Å": 4.2, "the_guest_lies": "in the site", "formation_energy_eV": {"rev-vdW-DF2": 1.06, "RPBE": 1.09, "BEEF-vdW": 1.08, "r²SCAN+rVV10": 1.13, "range": "0.07 eV, 6% of their mean size", "signs": "agree"}, "in_rev-vdW-DF2": {"move_off_the_site_Å": 0.09, "height_over_the_clean_face's_outermost_atoms_Å": -4.22, "nearest_neighbours_Å": {"Rh": [2.43, 2.44, 2.49, 2.51, 2.55, 2.57], "Si": [2.73, 2.77]}, "bader_charge_e": 1.34, "largest_move_of_a_film_atom_Å": 0.18, "it_and_its_neighbours_Å": "Ti 0.00 0.00 -4.22; Rh -0.16 -1.23 -6.31; Rh 0.96 -2.10 -3.44; Rh -2.25 0.49 -3.28; Rh -0.13 2.39 -3.47; Rh 2.28 0.44 -3.17; Rh 1.12 1.34 -6.12; Si -1.31 -1.65 -2.50; Si -2.41 -0.79 -5.33"}}], "run_times": ["rev-vdW-DF2 single points on a crystal at several volumes in VASP, 3 runs (2 to 8 atoms): 395 to 872 s each on 16 vCPUs (AMD EPYC).", "RPBE single points on a crystal at several volumes in VASP, 3 runs (2 to 8 atoms): 23 to 295 s each on 16 vCPUs (AMD EPYC).", "BEEF-vdW single points on a crystal at several volumes in VASP, 3 runs (2 to 8 atoms): 395 to 846 s each on 16 vCPUs (AMD EPYC).", "r²SCAN+rVV10 single points on a crystal at several volumes in VASP, 3 runs (2 to 8 atoms): 160 to 819 s each on 16 vCPUs (AMD EPYC).", "a search with the learned potential PET-MAD, 5 runs (64 atoms): 43 to 77 s each on 16 vCPUs (AMD EPYC, Intel Xeon).", "rev-vdW-DF2 relaxation of a slab in VASP, with the learned potential PET-MAD choosing the steps, 6 runs (64 atoms): 881 to 1,802 s each on 16 vCPUs (AMD EPYC, Intel Xeon).", "rev-vdW-DF2 single point on a slab in VASP, with Bader's charges by critic2, 5 runs (64 atoms): 568 to 1,021 s each on 16 vCPUs (AMD EPYC, Intel Xeon).", "RPBE, BEEF-vdW and r²SCAN+rVV10 single points on a slab in VASP, 5 runs (64 atoms): 2,071 to 5,808 s each on 16 vCPUs (AMD EPYC).", "rev-vdW-DF2 test for spin in VASP, 5 runs (64 atoms): 1,634 to 12,334 s each on 16 vCPUs (AMD EPYC, Intel Xeon)."]}